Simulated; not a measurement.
{"formula": "Y2RhPt", "space_group": "Pmc2_1", "property": "Bader charges", "method": {"name": "r²SCAN, with Bader's analysis of the density", "program": "our DFT code", "known_error": "In our tests on over 100 crystals, our DFT code's and VASP's mean charges of an element differed by 0.01 e in the median, and by about 0.3 e at most, in perchlorates, where our DFT code's match a calculation with all the electrons."}, "notes": ["A Bader charge is not an oxidation state: in a salt it's usually smaller, and in an alloy it also counts how the atoms share the space.", "Our own script averages the atoms' charges, and gives any maximum of the density on a bond between two like atoms of a non-metal or metalloid to those atoms.", "Electrons between the atoms, as in an electride, count as an atom's unless the density has a maximum there.", "The values leave out spin–orbit coupling."], "structure": {"cell": {"a": 4.35, "b": 5.604, "c": 7.081}, "sites": [["Y", "2a", 0, 0.1126, 0], ["Y", "2b", 0.5, 0.3872, 0.359], ["Rh", "2a", 0, 0.4152, 0.6337], ["Pt", "2b", 0.5, 0.1053, 0.7208]], "relaxed_in": "r²SCAN", "starting_structure": "a calculated one from the Open Quantum Materials Database"}, "values": {"mean_charges_e": {"Y": 1.68, "Rh": -1.57, "Pt": -1.79}, "mean_basin_volumes_Å3": {"Y": 15.3, "Rh": 26.8, "Pt": 28.8}}, "ground_state": {"method": "r²SCAN", "program": "our DFT code", "energy_above_hull_meV_per_atom": 24, "magnetic_order": "none"}, "run_times": {"this_property": ["Our DFT code, r²SCAN single point with Bader charges (8 atoms, 480 k-points): 37 s on 4 vCPUs (AMD EPYC)."]}}